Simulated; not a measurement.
{"formula": "Rb2CeAcTe4", "space_group": "P2/m", "property": "relaxed structure and formation energy", "method": {"name": "r²SCAN+rVV10", "program": "dft", "known_error": "On compounds with a large volume per atom in our tests, it missed measured formation enthalpies by 0.06 eV per atom and volumes by 1.7% on average."}, "notes": ["A learned potential took the relaxation's first steps, and DFT finished it. No distortion of lower symmetry was looked for, except any that an order of spins or orbitals brings, so the crystal may be unstable against one.", "The values with spin–orbit coupling rest on a further run, with no atom moved and the spins started along c. All the others leave it out.", "The hull is built from a list of measured and predicted phases of these elements, in the same method. Most of those were relaxed by a learned potential and then loosely by DFT, which in a few left the potential's cell as it was.", "A label such as Rb1 counts that element's sites, in the structure's order.", "The formation energy is relative to bcc Rb, fcc Ce, fcc Ac and trigonal Te.", "Our list of phases has no other structure of this formula, so none was compared.", "r²SCAN leaves the 4f electron of trivalent Ce at the Fermi level, which can make an insulator a metal. A partly filled 4f shell has several states in r²SCAN, and a calculation can end in one that is up to 0.1 eV per atom above the lowest.", "Actinium has no stable isotope, so this crystal is radioactive.", "Its gap is called direct or indirect in the zone of the magnetic cell, which is twice as large as the crystal's primitive cell and folds its bands.", "r²SCAN+rVV10 can choose the wrong magnetic order, or give one to a crystal that really has none.", "The moment on Ce is the spin alone, without the orbital moment, which opposes the spin and is usually larger."], "caution": "Some of these results are doubtful; see the notes after them.", "structure": {"cell": {"a": 8.248, "b": 4.762, "c": 8.864, "beta": 108.06}, "sites": [["Rb", "1a", 0, 0, 0], ["Rb", "1e", 0.5, 0.5, 0], ["Ce", "1f", 0, 0.5, 0.5], ["Ac", "1g", 0.5, 0, 0.5], ["Te", "2m", 0.2281, 0, 0.7097], ["Te", "2n", 0.253, 0.5, 0.2852]], "relaxed_in": "r²SCAN+rVV10", "before_relaxation": {"source": "a calculated one from the Alexandria database", "space_group": "P2/m", "cell": {"a": 8.31, "b": 4.797, "c": 8.993, "beta": 107.91}, "sites": [["Rb", "1a", 0, 0, 0], ["Rb", "1e", 0.5, 0.5, 0], ["Ce", "1f", 0, 0.5, 0.5], ["Ac", "1g", 0.5, 0, 0.5], ["Te", "2m", 0.2264, 0, 0.7054], ["Te", "2n", 0.2544, 0.5, 0.2892]]}}, "values": {"formation_energy_eV_per_atom": -1.709, "energy_above_hull_meV_per_atom": 4, "cohesive_energy_eV_per_atom": 4.19, "band_gap_eV": 1.08, "gap_is_direct": true, "least_direct_gap_eV": 1.08, "density_g_per_cm3": 5.26, "volume_Å3_per_atom": 41.37, "magnetic_order": "antiferromagnetic", "kind_of_order_is_decided_in_this_method": true, "net_moment_μB_per_formula_unit": 0.0, "formation_energy_with_spin_orbit_eV_per_atom": -1.702, "band_gap_with_spin_orbit_eV": 1.01, "dimensions_of_bonding": 3, "is_polar": false, "nearest_neighbours_Å": {"Ce–Te": 3.23, "Ac–Te": 3.32, "Rb–Te": 3.63}, "neighbours": {"Rb1": "6 Te at 3.63 Å [RbTe₆ octahedron, angles 80 to 100°]", "Rb2": "6 Te at 3.71 Å [RbTe₆ octahedron, angles 80 to 100°]", "Ce": "6 Te (2 at 3.23 and 4 at 3.24 Å) [CeTe₆ octahedron, angles 85 to 95°]", "Ac": "6 Te (4 at 3.32 and 2 at 3.33 Å) [AcTe₆ octahedron, angles 85 to 95°]", "Te1": "2 Ce at 3.24 Å, 1 Ac at 3.33 Å and 3 Rb (1 at 3.63 and 2 at 3.71 Å)", "Te2": "1 Ce at 3.23 Å, 2 Ac at 3.32 Å and 3 Rb (2 at 3.63 and 1 at 3.71 Å)"}, "lowest_mixture_of_other_formulas": [{"formula": "RbAcTe2", "space_group": "R-3m", "share_of_atoms": 0.5, "formation_energy_eV_per_atom": -1.763, "structure_is_by_analogy": true}, {"formula": "RbCeTe2", "space_group": "R-3m", "share_of_atoms": 0.5, "formation_energy_eV_per_atom": -1.664, "structure_is_from": "the Materials Project"}], "energy_above_that_mixture_meV_per_atom": 4}, "notes_on_the_results": {"notes": ["The lowest orders that were compared lie within 1 meV per magnetic atom of each other, so in this method the crystal would order only below about 10 K, if at all, unless other pairs of spins couple more strongly.", "Through its 6 Te, Ce shares edges with 2 Ce and 4 Ac. Through its 6 Te, Ac shares edges with 4 Ce and 2 Ac. That count leaves out Rb.", "Beside the open 4f shell of trivalent Ce, the gap in r²SCAN+rVV10 usually opens at the 4f levels, and one of this size was typically a third of HSE06's in our tests."]}, "run_times": {"relaxation_and_ground_state": ["The learned potential PET-MAD, first guess at the structure, which DFT may not use (8 atoms): 9 s on 4 vCPUs (Intel Xeon).", "r²SCAN+rVV10 single point, 10 runs: from 24 s (8 atoms, 16 k-points, spin-polarised, light settings) to 69 s (16 atoms, 8 k-points, spin-polarised, light settings) on 4 vCPUs, summing to 7.5 min.", "r²SCAN+rVV10 relaxation, 4 runs (spin-polarised): from 1.9 min (8 atoms, 128 k-points, 3 steps) to 3.0 min (16 atoms, 64 k-points, 2 steps) on 16 vCPUs (Intel Xeon), summing to 9.0 min.", "r²SCAN+rVV10 single point with band energies, 3 runs (16 atoms, spin-polarised): from 39 s (8 k-points, bands at 12 k-points) to 3.0 min (64 k-points, bands at 55 k-points) on 16 vCPUs, summing to 5.0 min.", "r²SCAN+rVV10+SOC single point with band energies (16 atoms, 8 k-points, bands at 12 k-points): 9.1 min on 16 vCPUs (Intel Xeon).", "Together these used 6.7 vCPU-hours."]}}